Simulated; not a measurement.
{"film": "amorphous In–Ga–Zn oxide (In:Ga:Zn = 3:1:2)", "defect": "an oxygen vacancy", "method": "Plane-wave PAW DFT in VASP 6.6.1, with the potentials In_d, Ga_d_GW, Zn, O and H, at 450 eV, in a periodic amorphous cell of about 72 metal atoms, made self-consistent at the one k-point (¼, ¼, ¼). Each run begins with a rough one in PBEsol, which in a charged cell gives a BRMIX warning, as it starts from neutral atoms. Every run is a single point at a structure that r²SCAN relaxed in our DFT code, in a cell that a learned potential had quenched. A defect's structure is a minimum from a search about one site. It needn't be the lowest there, nor its charge the stable one. The cell has one defect for about 100 O, and a uniform background cancels any charge. Its O are matched to the perfect film's by the least movement, which also names any vacant site, and a distance from the defect is from the nearest of that site and its H. r²SCAN and LAK are meta-GGAs, and HSE06 is a screened hybrid. A quadrupole coupling, as NMR sees it, is C_Q = eQV_zz/h, where V_zz is the largest principal value in size of the electric field gradient at the nucleus, with the atoms at rest and no spin. η is that tensor's asymmetry, from 0 to 1, and near 1 the sign of C_Q means little. Q is 2.85783 for ²H, −25.58 for ¹⁷O, 772 for ¹¹⁵In, 107 for ⁷¹Ga and 122 for ⁶⁷Zn, in mb (Pyykkö, Mol. Phys. 116, 1328, 2018), the last good to 8%. The cores are frozen, so their polarisation is left out. The atoms described are any H, any hydroxyl's O, the nearest metal to any H on metal and, where electrons are trapped, the nearby metal or pair of metals whose spheres gain most s electrons in r²SCAN. Beside an H, those must also match the metals that hold the electrons in our DFT code. If that leaves no O or no metal, the most changed one is added, which is that within 4 Å whose 1s level the defect moves most, up or down. In, Ga and Zn count as bonded to O within 2.65, 2.35 and 2.5 Å, and to H within 2.45, 2.2 and 2.25, and H to O within 1.3.", "film's_making": "The film is modelled by 7 cubic, periodic and stoichiometric cells of 168 atoms, with no surface and no hydrogen of their own. A learned potential cooled each from a melt, at 10 K/ps from 1,900 to 700 K, at no pressure. 1 more of this film's cells was dropped for beginning to crystallise. r²SCAN relaxed the cells to zero pressure, though a cube keeps a shear stress of about 1 GPa, and aged them: it put a vacancy (neutral, and +2) or a proton at each O, or a hydride beside each metal atom, relaxed, undid that and relaxed again, and kept any form that was over 0.04 eV lower with no O–O or metal–metal bond. A wider search can still find lower ones. A sputtered or ALD film isn't made so, and its structure may differ.", "known_errors": "Against PySCF's r²SCAN with all electrons in 11 small molecules, the gradients at In, Ga and Zn were on average 10 to 12% too small with the usual potentials, and 2 to 4% with semicore ones, which free the next s and p shells. With either they were about 4% too small at O, and 3% too large at H. In four cells of amorphous InGaZnO₄, semicore potentials raised In's by 10%, Ga's by 9% and Zn's by 4%. No value here is corrected for that. In five defects' cells with the usual potentials, a cutoff of 600 eV or four k-points moved an element's in r²SCAN by under 1% on average. No larger cell was tried, and no second code has repeated a film.", "lab_check": "Against seven measured couplings of Zn, Ga and O in crystalline oxides and hydroxides, r²SCAN's median miss was 20%, which misses our bar of 15%, LAK's 20% and HSE06's 18%. r²SCAN's were 20 to 26% too small at three Ga, 43% at the one Zn, and up to 17% too large at three O. With semicore potentials, which we tried afterwards, its median miss was 18%. We found none at In or H, or in a film.", "series": "Quadrupole couplings: oxygen vacancies in amorphous In–Ga–Zn oxide (In:Ga:Zn = 3:1:2)", "cell": {"name": "cell 7, site 103", "atoms_with_no_defect": "In36 Ga12 Zn24 O96", "side_Å": 12.89, "film's_density_g/cm³": 6.19}, "charge": "+2", "metals_about_the_vacant_site_in_the_perfect_film": "In4", "atoms_within_4_Å_of_the_defect_or_described_below,_by_their_numbers_in_this_cell,_xyz_in_Å": "the vacant site: 0.00 0.00 0.00; In 27: -0.59 1.36 -1.72; In 29: 1.67 -1.47 -0.76; O 87: 0.71 -0.32 -2.22; In 24: 1.44 0.74 1.86; O 96: 1.64 -1.42 1.36; O 143: -1.65 1.96 -0.04; In 10: -2.06 -1.54 -0.34; O 80: -0.32 -2.63 -0.74; O 139: -0.45 0.26 2.72; O 73: 2.39 1.43 0.09; O 115: -1.95 -0.41 -2.17; O 78: -1.58 -2.18 1.68; O 99: -3.36 -0.14 0.66; Ga 46: -0.99 3.14 1.23; O 112: 0.62 2.75 2.17; O 81: 0.42 3.30 -1.30; Zn 60: -0.23 -1.67 3.24; Ga 45: -3.49 1.61 -0.01; In 17: -0.69 -1.67 -3.40; O 133: 3.74 -0.79 -0.60; Zn 50: 2.31 2.83 -1.37", "nuclei": [{"nucleus": "¹⁷O of atom 87", "is": "the most changed O within 4 Å", "neighbours_(and_how_many_O_each_metal_has)": "Zn at 2.04 Å (5 O), In at 2.10 Å (5 O), In at 2.18 Å (5 O), In at 2.28 Å (5 O)", "from_the_defect_Å": 2.36, "in_the_perfect_film": "Zn at 1.93 Å (5 O), In at 2.12 Å (5 O), In at 2.14 Å (6 O), In at 2.36 Å (6 O)", "moved_from_there_Å": 0.36, "in_the_perfect_film_in_r²SCAN": {"C_Q_MHz": 3.33, "η": 0.56}, "C_Q_MHz": {"r²SCAN": 3.89, "LAK": 3.74, "HSE06": 4.03}, "η": {"r²SCAN": 0.53, "LAK": 0.56, "HSE06": 0.5}}, {"nucleus": "¹¹⁵In of atom 27", "is": "the most changed metal within 4 Å", "neighbours": "O at 2.04, 2.08, 2.18, 2.22 and 2.28 Å; nearest metal Zn at 3.14 Å", "from_the_defect_Å": 2.27, "in_the_perfect_film": "O at 2.08, 2.10, 2.16, 2.31, 2.33 and 2.36 Å; nearest metal Zn at 3.19 Å", "moved_from_there_Å": 0.2, "in_the_perfect_film_in_r²SCAN": {"C_Q_MHz": -282, "η": 0.95}, "C_Q_MHz": {"r²SCAN": 315, "LAK": 310, "HSE06": 332}, "η": {"r²SCAN": 0.68, "LAK": 0.7, "HSE06": 0.68}}], "other_atoms_within_4_Å": {"columns": "the atom (and its neighbours), its distance from the defect in Å, C_Q in MHz in the perfect film in r²SCAN, the same here in r²SCAN, LAK and HSE06, and η here in r²SCAN", "rows": ["In 29 (5 O, was 6 O) 2.35 233 -135 -134 -142 0.76", "In 24 (5 O, was 6 O) 2.46 -69 -126 -123 -133 0.90", "O 96 (In2Ga) 2.56 4.79 5.67 5.33 5.88 0.58", "O 143 (InGa2) 2.56 5.41 5.92 5.48 6.16 0.16", "In 10 (5 O, was 6 O) 2.59 158 214 213 225 0.49", "O 80 (In4) 2.75 -1.79 -1.94 -1.81 -2.02 0.87", "O 139 (In3Zn) 2.77 4.30 3.62 3.36 3.88 0.66", "O 73 (InGaZn) 2.79 5.21 5.55 5.24 5.76 0.65", "O 115 (In3Zn) 2.95 2.68 2.77 2.64 2.87 0.69", "O 78 (In4Zn, was In3Zn) 3.17 -1.59 -1.89 -1.79 -1.97 0.68", "O 99 (In2GaZn) 3.43 2.39 2.47 2.31 2.61 0.59", "Ga 46 (4 O) 3.51 18.8 15.2 15.1 -15.7 0.99", "O 112 (In2GaZn) 3.56 2.98 2.89 2.77 2.94 0.56", "O 81 (In3Zn) 3.57 -1.80 -1.78 -1.68 -1.88 0.69", "Zn 60 (5 O) 3.65 25.5 18.5 19.0 18.7 0.61", "Ga 45 (4 O) 3.84 11.4 16.6 16.6 17.2 0.27", "In 17 (5 O) 3.85 172 -213 -211 -224 0.36", "O 133 (In2Ga2) 3.86 3.67 3.86 3.60 4.00 0.50", "Zn 50 (4 O) 3.90 17.0 -18.1 -18.5 -18.8 0.74"]}, "run_times": ["r²SCAN ground state, with core levels and field gradients, in VASP, 2 runs (167 to 168 atoms): 408 to 721 s each on 16 vCPUs (AMD EPYC).", "LAK ground state, with core levels and field gradients, in VASP (167 atoms): 806 s on 16 vCPUs (AMD EPYC).", "HSE06 ground state, with core levels and field gradients, in VASP (167 atoms): 4,150 s on 16 vCPUs (AMD EPYC)."]}